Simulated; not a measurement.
{"formula": "VN", "space_group": "Fm-3m", "property": "the elastic constants, and the bulk, shear and Young's moduli, in a hybrid", "method": {"name": "small strains in a hybrid, starting from the crystal as relaxed in r²SCAN0", "program": "dft", "run_in": "r²SCAN0", "as_run": ["The DFT code strained the relaxed crystal in r²SCAN0. Its stresses aren't corrected for its coarse k-mesh, since we make no such correction for a magnetic insulator."], "in_general": "The crystal is strained slightly along each independent direction, in the hybrid that relaxed it and its own magnetic order. Each cell's atoms are relaxed on a coarse k-mesh, and r²SCAN's change of stress on a fine one corrects for that, except in a magnetic or correlated insulator, or where a strain nearly closes r²SCAN's gap. The moduli are Hill's means at 0 K. The DFT code relaxes the crystal and each strained cell's atoms, and gives the stresses. Our own scripts combine them and fit the constants."}, "notes": ["The DFT code strained the relaxed crystal in r²SCAN0. Its stresses aren't corrected for its coarse k-mesh, since we make no such correction for a magnetic insulator."], "values": {"bulk_modulus_in_GPa": 273, "shear_modulus_in_GPa": 211, "Young's_modulus_in_GPa": 503}, "structure": {"cell": {"a": 4.196}, "sites": [["V", "4a", 0, 0, 0], ["N", "4b", 0.5, 0.5, 0.5]], "relaxed_in": "r²SCAN0", "starting_structure": "a measured one from the Crystallography Open Database"}, "notes_on_the_results": {"notes": ["Elastic constants in GPa (atoms relaxed under strains of about 1%, averaged over magnetic domains): C₁₁ = 648, C₁₂ = 85.7, C₄₄ = 174.", "A polycrystal, by Hill's mean: bulk modulus 273 GPa, shear modulus 211 GPa, Young's modulus 503 GPa, Poisson's ratio 0.19."]}, "run_times": {"this_calculation": ["r²SCAN0 relaxation in a fixed cell for the elastic constants, 5 runs (8 atoms, 147 k-points, spin-polarised): from 2.3 min (3 steps) to 2.0 h (4 steps) on 16 vCPUs, summing to 2.3 h."]}}